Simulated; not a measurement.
{"material": "amorphous Lu₀.₆La₀.₄O₁.₅ on 4H-SiC", "family": "amorphous insulators on GaN and silicon carbide", "design": {"channel": "4H-SiC", "host": "Lu", "guest": "La", "share": 0.4, "nitrogen": 0}, "what": "one cell of amorphous Lu₀.₆La₀.₄O₁.₅", "formula": "La15Lu23O57", "method": "Quenched from the melt with the learned potential PET-MAD, which also gave the vibrations, and relaxed with its cell in r²SCAN (our DFT code). The gap with vibrations is from one snapshot, so its difference from the gap at rest is noisy. A gap is at Γ. It passes over one filled level for every 20 anions, and up to as many empty ones that are spread over fewer than ten atoms. The optical permittivity is from r²SCAN in VASP.", "check_against_measurements": {"summary": "Barriers for holes were compared with 18 photoemission values from three groups, mostly of simple oxides on GaN. A change of insulator within one group's values was 0.63 eV off, against 1.03 eV for predicting no change, but among the metal oxides alone it was hardly better than predicting no change. Barriers for electrons failed the same check (1.6 eV off, no better than no change), and oxynitrides, the interface's own dipole and the other properties are unchecked.", "properties": {"barrier for holes": {"bar": "missed, with an error in a change of 0.63 eV, where 0.5 was allowed and predicting no change gives 1.03", "least_change_taken_as_resolved": "0.65 eV"}}, "failed": {"barrier for electrons": "an error in a change of 1.63 eV, against a bar of 0.50 and 1.60 for predicting no change"}}, "known_limit": "Against 12 measured cases on GaN and SiC, ten of this method's conduction edges were within about 0.8 eV, as often high as low. MgO's was about 3 eV too low, and that of an oxide of Al and Ti 1.5 eV too high. So a change in the barrier for electrons between insulators was no better than predicting none.", "caveats": ["By our own rule, a cell is partly crystallised if its cations' strongest Bragg peak is over half a perfect crystal's. Glassy ones have 0.15 to 0.4 of it, and some lie between.", "The hybrid's gaps of these glasses can miss those of real films by about 2 eV either way. Silica's is 9.9 eV against a measured 8.9 (Afanas'ev and Stesmans, 2000), and MgO's barriers on GaN are 2.3 eV for holes and 0.1 for electrons, against a measured 1.2 and 2.8 (Supardan and colleagues, 2019)."], "quench_ps": 14.1, "partly_crystallised": false, "density_g_cm3": 7.911, "optical_permittivity_zz": 3.888, "gap_ev": {"r2scan": 3.722, "hse06": 4.809, "dielectric_dependent_pbe0": 5.604, "dielectric_dependent_pbe0_with_vibrations": 5.425}, "cations": {"La": {"anions_around": 6.2, "median_bond_angstrom": 2.463}, "Lu": {"anions_around": 5.913, "median_bond_angstrom": 2.226}}, "largest_force_left_ev_angstrom": 0.03, "structure_from_learned_potential": {"lattice_angstrom": [[11.314, 0.0, 0.0], [0.0, 11.314, 0.0], [0.0, 0.0, 11.314]], "sites_fractional": [["O", 0.4153, 0.9284, 0.3011], ["La", 0.7866, 0.0421, 0.7449], ["Lu", 0.2506, 0.5097, 0.556], ["O", 0.1111, 0.3837, 0.507], ["Lu", 0.8672, 0.3061, 0.8791], ["Lu", 0.4036, 0.9568, 0.8899], ["O", 0.6076, 0.61, 0.7989], ["O", 0.7133, 0.2383, 0.7862], ["La", 0.6651, 0.7985, 0.9358], ["O", 0.1958, 0.829, 0.5578], ["Lu", 0.8846, 0.0779, 0.0585], ["Lu", 0.9455, 0.8305, 0.8942], ["Lu", 0.4164, 0.0556, 0.1623], ["O", 0.7701, 0.6132, 0.3017], ["O", 0.5561, 0.1729, 0.1907], ["Lu", 0.5003, 0.7876, 0.1999], ["O", 0.5376, 0.0501, 0.8097], ["La", 0.5802, 0.1983, 0.9406], ["Lu", 0.0549, 0.3187, 0.6735], ["O", 0.3577, 0.4083, 0.3575], ["O", 0.8807, 0.3942, 0.2167], ["O", 0.9364, 0.6653, 0.5268], ["O", 0.6468, 0.8539, 0.2952], ["O", 0.7087, 0.8405, 0.7362], ["La", 0.7575, 0.5397, 0.1122], ["O", 0.1367, 0.5332, 0.7109], ["Lu", 0.7446, 0.2577, 0.2376], ["Lu", 0.7218, 0.2868, 0.5934], ["La", 0.243, 0.7374, 0.7453], ["O", 0.6798, 0.7027, 0.5451], ["O", 0.4028, 0.6323, 0.6115], ["Lu", 0.0331, 0.3739, 0.1071], ["O", 0.8355, 0.744, 0.0612], ["La", 0.4044, 0.1844, 0.6589], ["La", 0.7868, 0.578, 0.6879], ["O", 0.3887, 0.4484, 0.0917], ["La", 0.129, 0.0268, 0.6001], ["O", 0.6223, 0.4109, 0.2435], ["O", 0.3459, 0.1138, 0.9896], ["La", 0.1259, 0.7513, 0.1154], ["O", 0.7934, 0.9569, 0.9439], ["O", 0.4412, 0.6674, 0.3335], ["O", 0.2138, 0.6294, 0.408], ["O", 0.0527, 0.1826, 0.0989], ["Lu", 0.1278, 0.052, 0.2282], ["Lu", 0.5451, 0.7611, 0.6681], ["O", 0.6358, 0.4497, 0.5912], ["O", 0.4654, 0.3238, 0.8365], ["O", 0.0725, 0.1323, 0.3807], ["O", 0.0376, 0.9426, 0.0577], ["O", 0.2831, 0.1299, 0.5086], ["Lu", 0.215, 0.2664, 0.3913], ["O", 0.9546, 0.9047, 0.7176], ["Lu", 0.0725, 0.7617, 0.4259], ["La", 0.962, 0.4959, 0.3779], ["O", 0.1282, 0.4145, 0.2653], ["O", 0.8338, 0.0754, 0.244], ["O", 0.8888, 0.6654, 0.8328], ["O", 0.3451, 0.5407, 0.8426], ["O", 0.7569, 0.9974, 0.5341], ["O", 0.8801, 0.3932, 0.7032], ["O", 0.4997, 0.9183, 0.0525], ["O", 0.1449, 0.5185, 0.0383], ["La", 0.5999, 0.5639, 0.4089], ["Lu", 0.3386, 0.8019, 0.4284], ["O", 0.7708, 0.2355, 0.0393], ["La", 0.576, 0.0048, 0.4329], ["La", 0.8322, 0.8122, 0.2558], ["La", 0.2773, 0.3751, 0.9186], ["O", 0.3619, 0.3771, 0.6181], ["Lu", 0.4262, 0.6217, 0.9861], ["O", 0.1713, 0.8727, 0.2901], ["O", 0.5754, 0.1798, 0.549], ["O", 0.8979, 0.4609, 0.9835], ["Lu", 0.2754, 0.5412, 0.2474], ["O", 0.1894, 0.1927, 0.7335], ["O", 0.1083, 0.7312, 0.9049], ["Lu", 0.4856, 0.4803, 0.7187], ["O", 0.285, 0.1685, 0.2368], ["O", 0.4351, 0.776, 0.846], ["O", 0.9456, 0.9022, 0.4322], ["Lu", 0.8933, 0.0969, 0.4315], ["O", 0.5846, 0.6627, 0.0757], ["O", 0.9525, 0.1596, 0.6103], ["La", 0.136, 0.1046, 0.9095], ["O", 0.0683, 0.3431, 0.8785], ["O", 0.3259, 0.7005, 0.1209], ["Lu", 0.8366, 0.8266, 0.5768], ["O", 0.4631, 0.8829, 0.5495], ["O", 0.238, 0.9509, 0.7949], ["Lu", 0.4572, 0.3341, 0.2214], ["O", 0.9367, 0.1313, 0.8758], ["O", 0.7961, 0.2637, 0.4213], ["Lu", 0.0369, 0.5499, 0.8775], ["O", 0.0096, 0.6719, 0.2667]]}, "structure_after_r2scan": {"lattice_angstrom": [[11.642, -0.101, 0.058], [-0.101, 11.457, 0.292], [0.058, 0.292, 11.055]], "sites_fractional": [["O", 0.4226, 0.9194, 0.3241], ["La", 0.8014, 0.0425, 0.7401], ["Lu", 0.2579, 0.5038, 0.5394], ["O", 0.1126, 0.3893, 0.5085], ["Lu", 0.8546, 0.3104, 0.8688], ["Lu", 0.3788, 0.9446, 0.9112], ["O", 0.5966, 0.5926, 0.8322], ["O", 0.7106, 0.2309, 0.776], ["La", 0.6515, 0.8374, 0.9716], ["O", 0.2138, 0.8178, 0.5568], ["Lu", 0.8689, 0.0827, 0.0626], ["Lu", 0.9311, 0.8047, 0.8872], ["Lu", 0.4081, 0.0515, 0.187], ["O", 0.7906, 0.6083, 0.2863], ["O", 0.5441, 0.182, 0.1854], ["Lu", 0.496, 0.7846, 0.21], ["O", 0.4821, 0.0674, 0.8257], ["La", 0.5881, 0.1831, 0.9489], ["Lu", 0.0497, 0.3056, 0.6719], ["O", 0.3297, 0.4163, 0.3555], ["O", 0.8739, 0.403, 0.1978], ["O", 0.9395, 0.6844, 0.4602], ["O", 0.666, 0.8453, 0.2697], ["O", 0.7321, 0.8363, 0.7777], ["La", 0.7455, 0.5416, 0.0951], ["O", 0.1558, 0.5394, 0.7067], ["Lu", 0.7379, 0.2675, 0.2412], ["Lu", 0.716, 0.2909, 0.5853], ["La", 0.2531, 0.7243, 0.7519], ["O", 0.7043, 0.6976, 0.5744], ["O", 0.4175, 0.6478, 0.6206], ["Lu", 0.0228, 0.3635, 0.0968], ["O", 0.8203, 0.7401, 0.0451], ["La", 0.4056, 0.1876, 0.6591], ["La", 0.7699, 0.5571, 0.727], ["O", 0.3783, 0.4506, 0.095], ["La", 0.1322, 0.0066, 0.59], ["O", 0.6167, 0.4132, 0.2565], ["O", 0.2622, 0.0142, 0.0541], ["La", 0.1501, 0.7886, 0.0969], ["O", 0.7294, 0.02, 0.958], ["O", 0.4779, 0.6711, 0.3607], ["O", 0.241, 0.641, 0.4003], ["O", 0.0421, 0.1777, 0.0838], ["Lu", 0.1414, 0.0746, 0.2051], ["Lu", 0.5676, 0.7604, 0.6943], ["O", 0.6316, 0.4494, 0.5986], ["O", 0.4619, 0.3218, 0.851], ["O", 0.0738, 0.138, 0.3643], ["O", 0.9874, 0.9312, 0.033], ["O", 0.2702, 0.1423, 0.5205], ["Lu", 0.2027, 0.2698, 0.39], ["O", 0.9691, 0.9277, 0.7427], ["Lu", 0.1004, 0.7663, 0.4064], ["La", 0.9601, 0.4938, 0.3673], ["O", 0.1099, 0.3979, 0.2573], ["O", 0.8172, 0.086, 0.2534], ["O", 0.9245, 0.6798, 0.7437], ["O", 0.3477, 0.5458, 0.8441], ["O", 0.7771, 0.9754, 0.5328], ["O", 0.8758, 0.3859, 0.6769], ["O", 0.4932, 0.9374, 0.0685], ["O", 0.1405, 0.498, 0.0248], ["La", 0.6286, 0.5717, 0.414], ["Lu", 0.3769, 0.7787, 0.47], ["O", 0.7715, 0.2543, 0.0417], ["La", 0.6067, 0.9969, 0.4307], ["La", 0.8481, 0.7979, 0.2533], ["La", 0.2642, 0.3744, 0.9036], ["O", 0.3687, 0.3837, 0.6213], ["Lu", 0.4406, 0.6104, 0.9895], ["O", 0.1313, 0.896, 0.2639], ["O", 0.5826, 0.1695, 0.5378], ["O", 0.8598, 0.4935, 0.9246], ["Lu", 0.2399, 0.5367, 0.2215], ["O", 0.1974, 0.2122, 0.7655], ["O", 0.0934, 0.7227, 0.9058], ["Lu", 0.4825, 0.478, 0.7276], ["O", 0.2943, 0.1896, 0.2355], ["O", 0.4492, 0.7827, 0.8605], ["O", 0.9907, 0.9151, 0.4727], ["Lu", 0.9059, 0.0975, 0.4296], ["O", 0.5827, 0.6667, 0.0928], ["O", 0.9692, 0.1508, 0.6088], ["La", 0.1068, 0.0694, 0.8917], ["O", 0.0413, 0.3552, 0.8719], ["O", 0.3333, 0.6999, 0.1169], ["Lu", 0.8718, 0.8069, 0.5905], ["O", 0.5017, 0.8819, 0.5672], ["O", 0.2337, 0.9346, 0.7942], ["Lu", 0.446, 0.341, 0.2324], ["O", 0.9229, 0.1407, 0.8731], ["O", 0.8106, 0.2698, 0.4215], ["Lu", 0.036, 0.5486, 0.8555], ["O", 0.0673, 0.6537, 0.2401]]}, "run_times": ["r²SCAN and HSE06 on the channel's crystal in our DFT code (8 atoms): 8 s on 16 vCPUs (Intel Xeon).", "melt, quench and vibrations of the glass with PET-MAD, 6 runs (95 atoms): 1,425 to 1,650 s each on 4 vCPUs (AMD EPYC).", "r²SCAN relaxation of the glass in our DFT code, 6 runs (95 atoms): 229 to 767 s each on 16 vCPUs (AMD EPYC, Intel Xeon).", "levels of the glass in our DFT code, once with HSE06 and twice with dielectric-dependent PBE0, 6 runs (95 atoms): 422 to 898 s each on 16 vCPUs (AMD EPYC).", "melt and quench of the insulator on the channel with PET-MAD, 10 runs (270 atoms): 1,257 to 2,794 s each on 16 vCPUs (AMD EPYC).", "r²SCAN relaxation of the stack in our DFT code, 10 runs (366 atoms): 261 to 1,275 s each on 16 vCPUs (AMD EPYC, Intel Xeon)."]}